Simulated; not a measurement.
{"material": "amorphous Sb₅₈Te₄₂", "family": "selector and phase-change alloys", "design": {"base": "Te", "second": "Sb", "second_percent": 58, "third": null, "third_percent": 0, "fourth": null, "fourth_percent": 0}, "nominal_atomic_percent": {"Sb": 58.0, "Te": 42.0}, "method": "One cell of this glass, which learned potentials quenched from the melt and DFT then relaxed. One cell's values scatter about the glass's. The melts were cooled under a load, which was chosen to bring six trial glasses near their measured densities. So fast a quench leaves more disorder than a real glass has, and the composition may really crystallise or unmix. VASP then calculated the cells in r²SCAN+rVV10 at one k-point, without spin. A cell counts as relaxed if no force is over 0.15 eV/Å. A learned potential proposes how the ions follow a strain or a field, and directions in which it slides are pinned. That can leave one cell's modulus a fifth too high. The moduli are Voigt's averages, an upper bound. Neighbours are counted within 0.4 Å of the sum of their covalent radii but not across four-membered rings, and their means are over the atoms. The mean bond length averages each kind of bond's median. The formation energy is from the elements' crystals and molecules, whose runs had their own cutoff and k-meshes, with no correction. The electrons' responses are plain r²SCAN's. The spectrum is of independent electrons on a finer mesh, with the empty bands raised by HSE06's shift. Tauc's line is fitted where α is 100,000 to 400,000 per cm. The index is at 1550 nm, from that spectrum alone. The index leaves out the defects' absorption, below the Tauc gap or under 0.25 eV in r²SCAN. A nearly gapless cell's index can be a fifth from the others'.", "check_against_measurements": {"summary": "Against measurements on chalcogenide films and glasses, this method's mean error, and its root-mean-square error in a change, were: density 3% low and 4% (32 cases, and 1 with no value); Young's modulus 14% low and 20% (32 cases); index 7% high and 11% (18 cases); dielectric constant κ 4% high and 24% (8 cases, and 2 with no value); Tauc gap 22% low and 29% (27 cases). Over amorphous materials of all sorts, they were 1% high and 2% for 50 bond lengths, and 1% high and 13% for 53 coordination numbers. Between like materials the Tauc gap did no better than predicting no change. There were too few cases to judge dielectric constant κ. No formation energy or thermal conductivity was compared.", "properties": {"density": {"bar": "met", "least_change_taken_as_resolved": "10%"}, "Young's modulus": {"bar": "missed, with an error in a change of 20%, against a bar of 13% and 44% for predicting no change", "least_change_taken_as_resolved": "22%"}, "refractive index": {"bar": "missed, with an error in a change of 11%, against a bar of 3.5% and 22% for predicting no change", "least_change_taken_as_resolved": "13%"}, "mean bond length": {"bar": "missed, with an error in a change of 2.7% among films, against a bar of 2% and 22% for predicting no change", "least_change_taken_as_resolved": "4%"}, "mean coordination number": {"bar": "missed, with an error in a change of 13% (15% among films), against a bar of 10% and 69% for predicting no change", "least_change_taken_as_resolved": "17%"}}, "failed": {"Tauc gap, between like materials": "an error in a change of 29%, against a bar of 9% and 24% for predicting no change"}}, "atoms_in_the_cell": {"Sb": 58, "Te": 42}, "density_g_per_cm3": 6.11, "youngs_modulus_gpa": 26.258, "mean_coordination": 2.74, "mean_bond_length_angstrom": 2.92, "formation_energy_ev_per_atom": 0.047, "bulk_modulus_gpa": 20.696, "shear_modulus_gpa": 10.189, "failures": [], "structure_from_the_learned_potential": {"cubic_cell_side_angstrom": 14.834, "positions_angstrom": {"Sb": [[14.114, 8.264, 4.165], [6.801, 1.731, 6.975], [9.749, 0.849, 3.967], [6.336, 13.286, 3.557], [10.219, 8.005, 2.763], [4.575, 14.367, 8.948], [7.291, 4.423, 5.971], [9.387, 10.645, 3.963], [6.958, 7.283, 14.201], [13.768, 1.399, 3.549], [2.249, 6.382, 1.067], [13.728, 1.579, 8.392], [0.957, 6.481, 9.362], [4.157, 2.768, 9.984], [13.116, 6.354, 0.589], [6.053, 8.67, 2.252], [7.406, 10.952, 9.31], [0.382, 7.729, 13.658], [0.155, 10.406, 0.127], [11.886, 11.889, 3.132], [2.932, 11.96, 3.861], [3.26, 10.617, 8.587], [0.526, 4.66, 12.286], [11.56, 2.424, 1.999], [10.772, 8.304, 7.638], [4.905, 4.142, 4.05], [2.129, 6.569, 6.69], [0.606, 2.666, 1.083], [0.818, 2.29, 10.598], [9.875, 6.476, 0.223], [11.654, 6.981, 5.007], [12.762, 9.456, 1.803], [14.625, 13.084, 6.006], [1.038, 2.914, 5.064], [11.794, 4.933, 10.389], [14.427, 0.129, 12.026], [7.169, 5.284, 12.005], [7.418, 0.899, 11.656], [10.734, 10.777, 14.363], [5.744, 1.626, 0.887], [9.861, 5.665, 8.404], [3.718, 14.091, 12.939], [12.012, 4.084, 4.858], [10.981, 13.378, 11.285], [10.948, 12.709, 7.585], [5.8, 5.711, 8.403], [2.562, 3.947, 14.22], [9.154, 14.286, 0.964], [7.06, 2.926, 9.54], [8.589, 4.538, 2.091], [6.978, 9.925, 12.991], [11.702, 1.147, 12.437], [9.686, 8.841, 12.378], [7.85, 7.157, 9.886], [13.605, 9.907, 10.418], [4.104, 10.189, 0.157], [9.689, 2.709, 6.246], [5.928, 13.329, 11.208]], "Te": [[12.759, 7.752, 12.119], [0.724, 0.124, 14.635], [9.883, 4.583, 12.586], [8.499, 13.224, 5.423], [2.119, 13.088, 9.586], [2.824, 2.081, 2.854], [3.818, 5.502, 10.729], [5.021, 2.162, 12.721], [1.729, 10.616, 6.072], [13.017, 11.805, 13.018], [13.145, 3.868, 13.973], [2.552, 11.364, 12.913], [13.734, 4.3, 7.156], [9.03, 14.107, 9.174], [8.475, 2.03, 14.795], [11.925, 14.704, 0.62], [3.731, 6.722, 3.582], [7.968, 9.152, 7.096], [12.206, 0.148, 5.767], [0.313, 13.444, 3.228], [1.715, 8.818, 10.776], [10.625, 10.281, 10.005], [2.049, 9.446, 2.154], [11.065, 2.222, 9.738], [3.357, 4.002, 6.861], [5.241, 13.495, 0.424], [5.455, 9.253, 10.657], [7.764, 6.907, 3.86], [6.864, 1.444, 3.529], [1.423, 0.718, 6.84], [12.676, 10.696, 5.572], [13.849, 8.225, 8.022], [4.601, 7.933, 7.042], [8.041, 10.684, 1.448], [3.973, 7.576, 13.807], [5.583, 12.136, 7.405], [13.268, 13.266, 9.169], [4.189, 14.233, 5.12], [5.506, 10.447, 4.442], [14.698, 5.52, 2.862], [5.891, 4.639, 1.225], [8.887, 12.863, 13.298]]}}, "structure_relaxed_by_dft": {"cubic_cell_side_angstrom": 15.001, "positions_angstrom": {"Sb": [[14.954, 8.386, 3.983], [6.597, 1.811, 7.002], [9.704, 0.666, 4.011], [6.332, 13.169, 3.531], [10.605, 7.975, 2.941], [4.592, 14.392, 9.055], [7.445, 4.438, 5.98], [9.674, 10.579, 3.878], [6.915, 7.412, 14.243], [13.344, 2.75, 3.814], [2.344, 6.346, 0.819], [13.929, 1.66, 8.589], [1.034, 6.496, 9.489], [4.217, 2.686, 10.162], [12.978, 6.087, 0.998], [6.114, 8.675, 2.374], [7.455, 11.097, 9.316], [0.059, 7.417, 14.283], [0.308, 10.218, 0.2], [12.134, 11.935, 3.134], [2.759, 12.063, 3.856], [3.176, 10.655, 8.886], [14.983, 4.716, 12.2], [11.307, 2.562, 1.893], [10.823, 8.262, 7.712], [5.133, 4.234, 4.023], [2.127, 6.693, 6.751], [0.56, 2.804, 0.989], [0.788, 2.331, 10.771], [10.049, 6.796, 0.031], [12.225, 7.238, 5.222], [13.108, 9.469, 1.933], [14.835, 13.43, 6.01], [1.283, 2.923, 5.102], [11.895, 5.115, 10.472], [14.62, 0.138, 12.202], [7.211, 5.358, 12.122], [7.625, 0.842, 11.559], [11.011, 10.934, 14.428], [5.845, 1.496, 0.873], [9.867, 5.589, 8.442], [3.751, 14.321, 13.0], [11.834, 4.385, 5.739], [11.241, 13.506, 11.282], [11.164, 13.083, 7.317], [5.824, 5.815, 8.468], [2.218, 4.062, 13.982], [9.35, 14.354, 0.879], [7.066, 2.955, 9.573], [8.793, 5.021, 2.086], [6.895, 10.091, 13.12], [11.893, 1.122, 12.633], [10.034, 9.06, 12.339], [7.928, 7.179, 9.97], [13.74, 9.96, 10.583], [4.488, 10.29, 14.845], [9.377, 2.287, 6.428], [5.996, 13.454, 11.378]], "Te": [[12.618, 7.895, 12.298], [0.728, 0.202, 14.8], [9.953, 4.775, 12.782], [8.532, 13.284, 5.387], [2.096, 13.32, 9.833], [2.817, 2.24, 2.753], [3.911, 5.499, 10.7], [5.111, 2.147, 12.798], [1.652, 10.815, 6.202], [13.297, 11.967, 13.162], [13.039, 3.8, 14.195], [2.726, 11.515, 13.025], [13.936, 4.436, 7.692], [9.183, 14.342, 9.37], [8.541, 1.828, 14.824], [12.143, 0.002, 0.756], [4.09, 6.801, 3.881], [8.11, 9.304, 7.135], [12.394, 0.259, 5.697], [0.332, 13.594, 3.269], [1.651, 8.809, 11.014], [10.824, 10.571, 10.046], [2.137, 9.312, 2.209], [11.311, 2.325, 10.014], [3.323, 4.102, 6.814], [5.144, 13.683, 0.447], [5.518, 9.411, 10.707], [8.03, 7.104, 3.989], [6.905, 1.265, 3.462], [1.536, 0.727, 6.949], [12.707, 10.988, 5.746], [13.946, 8.18, 8.236], [4.479, 8.139, 7.364], [8.213, 10.636, 1.455], [4.003, 7.657, 13.713], [5.511, 12.127, 7.496], [13.384, 13.277, 9.111], [4.17, 14.29, 5.034], [5.538, 10.471, 4.512], [0.253, 5.581, 3.146], [6.141, 4.682, 1.245], [9.176, 12.954, 13.402]]}}, "run_times": ["melt and quench on a learned NEP in LAMMPS, and an anneal on PET-MAD-S 1.6, 6 runs (100 atoms): 1,549 to 1,706 s each on 4 vCPUs (AMD EPYC).", "r²SCAN+rVV10 relaxation in VASP, 6 runs (100 atoms): 761 to 1,752 s each on 16 vCPUs (AMD EPYC).", "r²SCAN response to a field in VASP (100 atoms): 15,317 s on 16 vCPUs (AMD EPYC).", "r²SCAN+rVV10 force constants in VASP (100 atoms): 723 s on 16 vCPUs (AMD EPYC).", "r²SCAN+rVV10 elastic constants in VASP, 6 runs (100 atoms): 1,258 to 2,145 s each on 16 vCPUs (AMD EPYC).", "HSE06 levels in VASP, 4 runs (100 atoms): 147 to 256 s each on 16 vCPUs (AMD EPYC).", "r²SCAN optical spectrum in VASP, 4 runs (100 atoms): 473 to 1,103 s each on 16 vCPUs (AMD EPYC).", "r²SCAN response to a field in VASP, with no result, 3 runs: 87 to 118 s each on 16 vCPUs (AMD EPYC)."]}